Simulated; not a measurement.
{"material": "amorphous Si₀.₉La₀.₁O₁.₁₉N₀.₅₁ on 4H-SiC", "family": "amorphous insulators on GaN and silicon carbide", "design": {"channel": "4H-SiC", "host": "Si", "guest": "La", "share": 0.1, "nitrogen": 0.3}, "what": "one periodic stack of amorphous Si₀.₉La₀.₁O₁.₁₉N₀.₅₁ and 4H-SiC(0001), with two interfaces", "formula": "La4C120H24N24O56Si157", "method": "Quenched from the melt with the learned potential PET-MAD, and partly relaxed in r²SCAN with the channel's inner planes held. The barriers use this stack's line-up, HSE06 edges for the channel, and dielectric-dependent PBE0 edges for the vibrating glass. The channel is two mirrored halves, whose backs are capped with hydrogen and face each other across a gap.", "check_against_measurements": {"summary": "Barriers for holes were compared with 18 photoemission values from three groups, mostly of simple oxides on GaN. A change of insulator within one group's values was 0.63 eV off, against 1.03 eV for predicting no change, but among the metal oxides alone it was hardly better than predicting no change. Barriers for electrons failed the same check (1.6 eV off, no better than no change), and oxynitrides, the interface's own dipole and the other properties are unchecked.", "properties": {"barrier for holes": {"bar": "missed, with an error in a change of 0.63 eV, where 0.5 was allowed and predicting no change gives 1.03", "least_change_taken_as_resolved": "0.65 eV"}}, "failed": {"barrier for electrons": "an error in a change of 1.63 eV, against a bar of 0.50 and 1.60 for predicting no change"}}, "known_limit": "Against 12 measured cases on GaN and SiC, ten of this method's conduction edges were within about 0.8 eV, as often high as low. MgO's was about 3 eV too low, and that of an oxide of Al and Ti 1.5 eV too high. So a change in the barrier for electrons between insulators was no better than predicting none.", "caveats": ["By our own rule, a cell is partly crystallised if its cations' strongest Bragg peak is over half a perfect crystal's. Glassy ones have 0.15 to 0.4 of it, and some lie between.", "The hybrid's gaps of these glasses can miss those of real films by about 2 eV either way. Silica's is 9.9 eV against a measured 8.9 (Afanas'ev and Stesmans, 2000), and MgO's barriers on GaN are 2.3 eV for holes and 0.1 for electrons, against a measured 1.2 and 2.8 (Supardan and colleagues, 2019)."], "against_photoemission": "This very pair wasn't compared. In the check's SiO₂ on 4H-SiC, the insulator's conduction edge over the channel's valence edge is 0.13 eV above one group's measured value, and the barrier for holes is 0.88 eV above one group's measured value. Nitrogen moves the valence edge, and this design may miss by another amount.", "quench_ps": 13.8, "partly_crystallised": false, "strongest_bragg_peak_of_the_cations": 0.248, "barriers_ev": {"electrons": 2.056, "holes": 1.346}, "r2scan_gap_at_one_k_point_ev": 2.25, "largest_force_left_ev_angstrom": 0.081, "structure_from_learned_potential": {"lattice_angstrom": [[9.228, 5.328, 0.0], [-9.228, 5.328, 0.0], [0.0, 0.0, 45.358]], "sites_fractional": [["Si", 0.9974, 0.5032, 0.6018], ["Si", 0.1662, 0.8378, 0.6067], ["Si", 0.9997, 0.9993, 0.6015], ["Si", 0.1626, 0.3407, 0.6068], ["Si", 0.3354, 0.6737, 0.6039], ["Si", 0.3267, 0.1657, 0.6018], ["Si", 0.507, 0.493, 0.6097], ["Si", 0.6712, 0.8366, 0.6044], ["Si", 0.5016, 0.0028, 0.6053], ["Si", 0.6597, 0.3235, 0.6028], ["Si", 0.8319, 0.663, 0.6068], ["Si", 0.8348, 0.1651, 0.6021], ["C", 0.1667, 0.6705, 0.5903], ["C", 0.3341, 0.0007, 0.5903], ["C", 0.1619, 0.1712, 0.5901], ["C", 0.3376, 0.501, 0.5944], ["C", 0.504, 0.8371, 0.5909], ["C", 0.4972, 0.332, 0.5898], ["C", 0.6651, 0.6641, 0.5933], ["C", 0.8341, 0.9987, 0.5885], ["C", 0.6679, 0.1636, 0.5895], ["C", 0.8274, 0.4973, 0.5906], ["C", 0.9964, 0.8298, 0.5909], ["C", 0.9998, 0.3359, 0.5899], ["Si", 0.1671, 0.6683, 0.5488], ["Si", 0.3336, 0.9995, 0.5489], ["Si", 0.1657, 0.1683, 0.5484], ["Si", 0.3347, 0.4995, 0.5502], ["Si", 0.5009, 0.8343, 0.5489], ["Si", 0.4994, 0.3337, 0.5486], ["Si", 0.6658, 0.6654, 0.5499], ["Si", 0.8333, 0.9993, 0.5477], ["Si", 0.6664, 0.1659, 0.5482], ["Si", 0.8318, 0.4998, 0.5487], ["Si", 0.999, 0.8319, 0.549], ["Si", 0.0005, 0.3336, 0.5484], ["C", 0.1667, 0.5, 0.5349], ["C", 0.3333, 0.8333, 0.5349], ["C", 0.1667, 1.0, 0.5349], ["C", 0.3333, 0.3333, 0.5349], ["C", 0.5, 0.6667, 0.5349], ["C", 0.5, 0.1667, 0.5349], ["C", 0.6667, 0.5, 0.5349], ["C", 0.8333, 0.8333, 0.5349], ["C", 0.6667, 1.0, 0.5349], ["C", 0.8333, 0.3333, 0.5349], ["C", 0.0, 0.6667, 0.5349], ["C", 0.0, 0.1667, 0.5349], ["Si", 0.1667, 0.5, 0.4931], ["Si", 0.3333, 0.8333, 0.4931], ["Si", 0.1667, 1.0, 0.4931], ["Si", 0.3333, 0.3333, 0.4931], ["Si", 0.5, 0.6667, 0.4931], ["Si", 0.5, 0.1667, 0.4931], ["Si", 0.6667, 0.5, 0.4931], ["Si", 0.8333, 0.8333, 0.4931], ["Si", 0.6667, 1.0, 0.4931], ["Si", 0.8333, 0.3333, 0.4931], ["Si", 0.0, 0.6667, 0.4931], ["Si", 0.0, 0.1667, 0.4931], ["C", 0.1667, 0.6667, 0.4792], ["C", 0.3333, 0.0, 0.4792], ["C", 0.1667, 0.1667, 0.4792], ["C", 0.3333, 0.5, 0.4792], ["C", 0.5, 0.8333, 0.4792], ["C", 0.5, 0.3333, 0.4792], ["C", 0.6667, 0.6667, 0.4792], ["C", 0.8333, 0.0, 0.4792], ["C", 0.6667, 0.1667, 0.4792], ["C", 0.8333, 0.5, 0.4792], ["C", 0.0, 0.8333, 0.4792], ["C", 0.0, 0.3333, 0.4792], ["Si", 0.1667, 0.6667, 0.4376], ["Si", 0.3333, 0.0, 0.4376], ["Si", 0.1667, 0.1667, 0.4376], ["Si", 0.3333, 0.5, 0.4376], ["Si", 0.5, 0.8333, 0.4376], ["Si", 0.5, 0.3333, 0.4376], ["Si", 0.6667, 0.6667, 0.4376], ["Si", 0.8333, 0.0, 0.4376], ["Si", 0.6667, 0.1667, 0.4376], ["Si", 0.8333, 0.5, 0.4376], ["Si", 0.0, 0.8333, 0.4376], ["Si", 0.0, 0.3333, 0.4376], ["C", 1.0, 0.5, 0.4239], ["C", 0.1667, 0.8333, 0.4239], ["C", 0.0, 0.0, 0.4239], ["C", 0.1667, 0.3333, 0.4239], ["C", 0.3333, 0.6667, 0.4239], ["C", 0.3333, 0.1667, 0.4239], ["C", 0.5, 0.5, 0.4239], ["C", 0.6667, 0.8333, 0.4239], ["C", 0.5, 1.0, 0.4239], ["C", 0.6667, 0.3333, 0.4239], ["C", 0.8333, 0.6667, 0.4239], ["C", 0.8333, 0.1667, 0.4239], ["Si", 1.0, 0.5, 0.3821], ["Si", 0.1667, 0.8333, 0.3821], ["Si", 0.0, 0.0, 0.3821], ["Si", 0.1667, 0.3333, 0.3821], ["Si", 0.3333, 0.6667, 0.3821], ["Si", 0.3333, 0.1667, 0.3821], ["Si", 0.5, 0.5, 0.3821], ["Si", 0.6667, 0.8333, 0.3821], ["Si", 0.5, 1.0, 0.3821], ["Si", 0.6667, 0.3333, 0.3821], ["Si", 0.8333, 0.6667, 0.3821], ["Si", 0.8333, 0.1667, 0.3821], ["C", 0.1667, 0.6667, 0.3682], ["C", 0.3333, 0.0, 0.3682], ["C", 0.1667, 0.1667, 0.3682], ["C", 0.3333, 0.5, 0.3682], ["C", 0.5, 0.8333, 0.3682], ["C", 0.5, 0.3333, 0.3682], ["C", 0.6667, 0.6667, 0.3682], ["C", 0.8333, 0.0, 0.3682], ["C", 0.6667, 0.1667, 0.3682], ["C", 0.8333, 0.5, 0.3682], ["C", 0.0, 0.8333, 0.3682], ["C", 0.0, 0.3333, 0.3682], ["H", 0.1667, 0.6667, 0.3446], ["H", 0.3333, 0.0, 0.3446], ["H", 0.1667, 0.1667, 0.3446], ["H", 0.3333, 0.5, 0.3446], ["H", 0.5, 0.8333, 0.3446], ["H", 0.5, 0.3333, 0.3446], ["H", 0.6667, 0.6667, 0.3446], ["H", 0.8333, 0.0, 0.3446], ["H", 0.6667, 0.1667, 0.3446], ["H", 0.8333, 0.5, 0.3446], ["H", 0.0, 0.8333, 0.3446], ["H", 0.0, 0.3333, 0.3446], ["Si", 0.0043, 0.5131, 0.9988], ["Si", 0.1726, 0.8392, 0.0003], ["Si", 0.9978, 0.0062, 0.9996], ["Si", 0.166, 0.3357, 0.9996], ["Si", 0.3312, 0.6675, 0.999], ["Si", 0.3335, 0.1692, 0.0001], ["Si", 0.4977, 0.5027, 0.9985], ["Si", 0.6608, 0.8327, 0.9987], ["Si", 0.5015, 0.0077, 0.0008], ["Si", 0.6744, 0.3466, 0.0003], ["Si", 0.8337, 0.6787, 0.0038], ["Si", 0.8364, 0.1722, 0.0004], ["C", 0.1688, 0.6716, 0.014], ["C", 0.3355, 0.0052, 0.015], ["C", 0.1668, 0.1697, 0.0135], ["C", 0.3307, 0.5018, 0.0138], ["C", 0.4984, 0.8372, 0.0127], ["C", 0.5021, 0.3367, 0.0127], ["C", 0.6648, 0.671, 0.0149], ["C", 0.8296, 0.0019, 0.0138], ["C", 0.6701, 0.1747, 0.0129], ["C", 0.838, 0.5108, 0.0145], ["C", 0.0049, 0.8424, 0.0136], ["C", 0.0008, 0.3416, 0.013], ["Si", 0.1671, 0.6668, 0.0555], ["Si", 0.3335, 0.0006, 0.056], ["Si", 0.1666, 0.167, 0.0554], ["Si", 0.3326, 0.5002, 0.0552], ["Si", 0.4997, 0.8334, 0.0551], ["Si", 0.5002, 0.334, 0.055], ["Si", 0.6657, 0.6673, 0.0559], ["Si", 0.8323, 0.9999, 0.0554], ["Si", 0.6672, 0.1679, 0.0555], ["Si", 0.8344, 0.5018, 0.0561], ["Si", 0.0013, 0.8355, 0.0557], ["Si", 0.0007, 0.3354, 0.0551], ["C", 0.1667, 0.5, 0.0693], ["C", 0.3333, 0.8333, 0.0693], ["C", 0.1667, 1.0, 0.0693], ["C", 0.3333, 0.3333, 0.0693], ["C", 0.5, 0.6667, 0.0693], ["C", 0.5, 0.1667, 0.0693], ["C", 0.6667, 0.5, 0.0693], ["C", 0.8333, 0.8333, 0.0693], ["C", 0.6667, 1.0, 0.0693], ["C", 0.8333, 0.3333, 0.0693], ["C", 0.0, 0.6667, 0.0693], ["C", 0.0, 0.1667, 0.0693], ["Si", 0.1667, 0.5, 0.111], ["Si", 0.3333, 0.8333, 0.111], ["Si", 0.1667, 1.0, 0.111], ["Si", 0.3333, 0.3333, 0.111], ["Si", 0.5, 0.6667, 0.111], ["Si", 0.5, 0.1667, 0.111], ["Si", 0.6667, 0.5, 0.111], ["Si", 0.8333, 0.8333, 0.111], ["Si", 0.6667, 1.0, 0.111], ["Si", 0.8333, 0.3333, 0.111], ["Si", 0.0, 0.6667, 0.111], ["Si", 0.0, 0.1667, 0.111], ["C", 0.1667, 0.6667, 0.1249], ["C", 0.3333, 0.0, 0.1249], ["C", 0.1667, 0.1667, 0.1249], ["C", 0.3333, 0.5, 0.1249], ["C", 0.5, 0.8333, 0.1249], ["C", 0.5, 0.3333, 0.1249], ["C", 0.6667, 0.6667, 0.1249], ["C", 0.8333, 0.0, 0.1249], ["C", 0.6667, 0.1667, 0.1249], ["C", 0.8333, 0.5, 0.1249], ["C", 0.0, 0.8333, 0.1249], ["C", 0.0, 0.3333, 0.1249], ["Si", 0.1667, 0.6667, 0.1665], ["Si", 0.3333, 0.0, 0.1665], ["Si", 0.1667, 0.1667, 0.1665], ["Si", 0.3333, 0.5, 0.1665], ["Si", 0.5, 0.8333, 0.1665], ["Si", 0.5, 0.3333, 0.1665], ["Si", 0.6667, 0.6667, 0.1665], ["Si", 0.8333, 0.0, 0.1665], ["Si", 0.6667, 0.1667, 0.1665], ["Si", 0.8333, 0.5, 0.1665], ["Si", 0.0, 0.8333, 0.1665], ["Si", 0.0, 0.3333, 0.1665], ["C", 1.0, 0.5, 0.1803], ["C", 0.1667, 0.8333, 0.1803], ["C", 0.0, 0.0, 0.1803], ["C", 0.1667, 0.3333, 0.1803], ["C", 0.3333, 0.6667, 0.1803], ["C", 0.3333, 0.1667, 0.1803], ["C", 0.5, 0.5, 0.1803], ["C", 0.6667, 0.8333, 0.1803], ["C", 0.5, 1.0, 0.1803], ["C", 0.6667, 0.3333, 0.1803], ["C", 0.8333, 0.6667, 0.1803], ["C", 0.8333, 0.1667, 0.1803], ["Si", 1.0, 0.5, 0.222], ["Si", 0.1667, 0.8333, 0.222], ["Si", 0.0, 0.0, 0.222], ["Si", 0.1667, 0.3333, 0.222], ["Si", 0.3333, 0.6667, 0.222], ["Si", 0.3333, 0.1667, 0.222], ["Si", 0.5, 0.5, 0.222], ["Si", 0.6667, 0.8333, 0.222], ["Si", 0.5, 1.0, 0.222], ["Si", 0.6667, 0.3333, 0.222], ["Si", 0.8333, 0.6667, 0.222], ["Si", 0.8333, 0.1667, 0.222], ["C", 0.1667, 0.6667, 0.2359], ["C", 0.3333, 0.0, 0.2359], ["C", 0.1667, 0.1667, 0.2359], ["C", 0.3333, 0.5, 0.2359], ["C", 0.5, 0.8333, 0.2359], ["C", 0.5, 0.3333, 0.2359], ["C", 0.6667, 0.6667, 0.2359], ["C", 0.8333, 0.0, 0.2359], ["C", 0.6667, 0.1667, 0.2359], ["C", 0.8333, 0.5, 0.2359], ["C", 0.0, 0.8333, 0.2359], ["C", 0.0, 0.3333, 0.2359], ["H", 0.1667, 0.6667, 0.2595], ["H", 0.3333, 0.0, 0.2595], ["H", 0.1667, 0.1667, 0.2595], ["H", 0.3333, 0.5, 0.2595], ["H", 0.5, 0.8333, 0.2595], ["H", 0.5, 0.3333, 0.2595], ["H", 0.6667, 0.6667, 0.2595], ["H", 0.8333, 0.0, 0.2595], ["H", 0.6667, 0.1667, 0.2595], ["H", 0.8333, 0.5, 0.2595], ["H", 0.0, 0.8333, 0.2595], ["H", 0.0, 0.3333, 0.2595], ["O", 0.8455, 0.1473, 0.6378], ["O", 0.481, 0.6082, 0.738], ["O", 0.7448, 0.536, 0.8254], ["Si", 0.0684, 0.4526, 0.6607], ["N", 0.1978, 0.7175, 0.9073], ["N", 0.0081, 0.5551, 0.9598], ["Si", 0.4794, 0.2753, 0.6546], ["Si", 0.3392, 0.0079, 0.9503], ["N", 0.6999, 0.6544, 0.696], ["Si", 0.5081, 0.0397, 0.6767], ["Si", 0.7383, 0.017, 0.7093], ["N", 0.9682, 0.0044, 0.9614], ["Si", 0.8194, 0.8467, 0.9484], ["Si", 0.8257, 0.2092, 0.7635], ["N", 0.3254, 0.6636, 0.9604], ["O", 0.685, 0.1758, 0.7829], ["O", 0.6001, 0.2335, 0.8341], ["Si", 0.4686, 0.6346, 0.9464], ["Si", 0.7925, 0.3136, 0.6993], ["Si", 0.7239, 0.785, 0.7944], ["N", 0.3118, 0.1708, 0.6392], ["O", 0.4425, 0.6086, 0.9114], ["O", 0.3713, 0.7778, 0.7565], ["La", 0.0239, 0.6365, 0.8629], ["O", 0.6631, 0.7244, 0.8268], ["Si", 0.409, 0.5127, 0.8805], ["O", 0.3674, 0.0085, 0.9154], ["N", 0.9682, 0.2126, 0.7866], ["O", 0.7076, 0.8656, 0.6404], ["O", 0.0505, 0.0398, 0.8797], ["O", 0.3351, 0.0925, 0.7439], ["Si", 0.0915, 0.2139, 0.8829], ["O", 0.9448, 0.3396, 0.6832], ["Si", 0.3239, 0.1467, 0.7102], ["O", 0.8004, 0.5627, 0.9184], ["O", 0.0011, 0.0101, 0.6394], ["O", 0.7563, 0.9228, 0.8687], ["O", 0.1772, 0.5797, 0.6832], ["O", 0.575, 0.2961, 0.9114], ["O", 0.86, 0.5111, 0.7789], ["O", 0.1086, 0.5761, 0.763], ["O", 0.5129, 0.0089, 0.6413], ["O", 0.5129, 0.9052, 0.8927], ["O", 0.8501, 0.1761, 0.9637], ["O", 0.9922, 0.5053, 0.6377], ["Si", 0.2641, 0.0264, 0.7761], ["Si", 0.565, 0.6798, 0.7067], ["Si", 0.6304, 0.9612, 0.8652], ["N", 0.4566, 0.1667, 0.6855], ["O", 0.715, 0.1386, 0.8707], ["N", 0.9834, 0.2061, 0.9114], ["Si", 0.0102, 0.3027, 0.8209], ["O", 0.7944, 0.0756, 0.7425], ["La", 0.1016, 0.2441, 0.7104], ["O", 0.3262, 0.1418, 0.9639], ["N", 0.3962, 0.0447, 0.8011], ["O", 0.5751, 0.3481, 0.7851], ["O", 0.1657, 0.8498, 0.7707], ["O", 0.8396, 0.6923, 0.9658], ["O", 0.3854, 0.5848, 0.7918], ["N", 0.5358, 0.4583, 0.6486], ["Si", 0.8518, 0.0112, 0.6534], ["Si", 0.3409, 0.8711, 0.894], ["O", 0.1436, 0.3671, 0.6437], ["O", 0.1398, 0.4652, 0.8185], ["Si", 0.89, 0.8956, 0.8803], ["O", 0.137, 0.303, 0.9642], ["N", 0.863, 0.3447, 0.7366], ["O", 0.0253, 0.0551, 0.7445], ["O", 0.6178, 0.8255, 0.7772], ["La", 0.9432, 0.833, 0.7157], ["O", 0.3282, 0.2993, 0.7133], ["Si", 0.3801, 0.9111, 0.8268], ["O", 0.8233, 0.645, 0.6432], ["Si", 0.4628, 0.697, 0.7647], ["N", 0.6731, 0.1242, 0.6952], ["N", 0.1599, 0.8608, 0.643], ["O", 0.7432, 0.4261, 0.6856], ["Si", 0.7485, 0.2861, 0.852], ["N", 0.2024, 0.8449, 0.9624], ["O", 0.8756, 0.328, 0.8283], ["Si", 0.1787, 0.0113, 0.6564], ["N", 0.6517, 0.811, 0.9599], ["O", 0.7194, 0.6493, 0.776], ["O", 0.4971, 0.0299, 0.9642], ["O", 0.621, 0.8507, 0.7139], ["N", 0.8776, 0.0276, 0.6894], ["Si", 0.9961, 0.1757, 0.9465], ["N", 0.585, 0.5208, 0.8749], ["Si", 0.7126, 0.6353, 0.8489], ["Si", 0.8445, 0.5452, 0.9508], ["O", 0.8371, 0.8406, 0.9141], ["O", 0.4375, 0.6386, 0.6831], ["O", 0.7197, 0.3844, 0.9644], ["O", 0.5425, 0.9362, 0.8345], ["O", 0.3366, 0.7022, 0.6388], ["O", 0.2661, 0.3413, 0.8853], ["Si", 0.2251, 0.735, 0.7753], ["N", 0.8013, 0.4219, 0.8755], ["O", 0.9572, 0.6355, 0.7253], ["O", 0.0358, 0.2278, 0.8492], ["O", 0.3976, 0.8711, 0.6878], ["N", 0.4904, 0.5088, 0.9626], ["Si", 0.6737, 0.4456, 0.8945], ["N", 0.8815, 0.7514, 0.8628], ["O", 0.8858, 0.9231, 0.7943], ["N", 0.1603, 0.0332, 0.6927], ["O", 0.6218, 0.2807, 0.6377], ["N", 0.3757, 0.6011, 0.8544], ["N", 0.27, 0.7412, 0.8126], ["La", 0.689, 0.1779, 0.9229], ["Si", 0.9486, 0.5229, 0.7488], ["Si", 0.7175, 0.5087, 0.7904], ["O", 0.3049, 0.9006, 0.8598], ["Si", 0.0105, 0.0736, 0.7794], ["O", 0.1674, 0.0923, 0.7908], ["Si", 0.1854, 0.6876, 0.9446], ["Si", 0.3409, 0.7092, 0.6741], ["Si", 0.3073, 0.5964, 0.8222], ["Si", 0.7024, 0.549, 0.669], ["Si", 0.5643, 0.2012, 0.7994]]}, "structure_after_r2scan": {"lattice_angstrom": [[9.228, 5.328, 0.0], [-9.228, 5.328, 0.0], [0.0, 0.0, 45.358]], "sites_fractional": [["Si", 0.9975, 0.4994, 0.6023], ["Si", 0.1659, 0.8347, 0.6064], ["Si", 1.0, 0.9966, 0.6011], ["Si", 0.1626, 0.3373, 0.6064], ["Si", 0.3348, 0.6698, 0.6039], ["Si", 0.3268, 0.1629, 0.6018], ["Si", 0.5065, 0.4893, 0.6094], ["Si", 0.6708, 0.833, 0.6042], ["Si", 0.5014, 0.9991, 0.6051], ["Si", 0.6594, 0.3199, 0.6028], ["Si", 0.832, 0.6596, 0.6066], ["Si", 0.835, 0.162, 0.6021], ["C", 0.1662, 0.6669, 0.5904], ["C", 0.3344, 0.9981, 0.5902], ["C", 0.1622, 0.1686, 0.59], ["C", 0.3373, 0.4983, 0.5942], ["C", 0.5033, 0.8334, 0.5909], ["C", 0.4973, 0.3292, 0.5896], ["C", 0.6653, 0.6612, 0.5932], ["C", 0.8341, 0.9961, 0.5884], ["C", 0.6682, 0.1607, 0.5895], ["C", 0.8277, 0.4941, 0.5908], ["C", 0.9962, 0.827, 0.5907], ["C", 0.9993, 0.3329, 0.5898], ["Si", 0.1668, 0.6676, 0.5489], ["Si", 0.3338, 0.9991, 0.5489], ["Si", 0.1656, 0.1678, 0.5484], ["Si", 0.3347, 0.4991, 0.5501], ["Si", 0.5008, 0.8338, 0.549], ["Si", 0.4994, 0.3333, 0.5485], ["Si", 0.6657, 0.6648, 0.5499], ["Si", 0.8332, 0.999, 0.5477], ["Si", 0.6666, 0.1654, 0.5483], ["Si", 0.8319, 0.4992, 0.5489], ["Si", 0.9987, 0.8312, 0.549], ["Si", 0.0003, 0.3332, 0.5484], ["C", 0.1667, 0.5, 0.5349], ["C", 0.3333, 0.8333, 0.5349], ["C", 0.1667, 1.0, 0.5349], ["C", 0.3333, 0.3333, 0.5349], ["C", 0.5, 0.6667, 0.5349], ["C", 0.5, 0.1667, 0.5349], ["C", 0.6667, 0.5, 0.5349], ["C", 0.8333, 0.8333, 0.5349], ["C", 0.6667, 1.0, 0.5349], ["C", 0.8333, 0.3333, 0.5349], ["C", 0.0, 0.6667, 0.5349], ["C", 0.0, 0.1667, 0.5349], ["Si", 0.1667, 0.5, 0.4931], ["Si", 0.3333, 0.8333, 0.4931], ["Si", 0.1667, 1.0, 0.4931], ["Si", 0.3333, 0.3333, 0.4931], ["Si", 0.5, 0.6667, 0.4931], ["Si", 0.5, 0.1667, 0.4931], ["Si", 0.6667, 0.5, 0.4931], ["Si", 0.8333, 0.8333, 0.4931], ["Si", 0.6667, 1.0, 0.4931], ["Si", 0.8333, 0.3333, 0.4931], ["Si", 0.0, 0.6667, 0.4931], ["Si", 0.0, 0.1667, 0.4931], ["C", 0.1667, 0.6667, 0.4792], ["C", 0.3333, 0.0, 0.4792], ["C", 0.1667, 0.1667, 0.4792], ["C", 0.3333, 0.5, 0.4792], ["C", 0.5, 0.8333, 0.4792], ["C", 0.5, 0.3333, 0.4792], ["C", 0.6667, 0.6667, 0.4792], ["C", 0.8333, 0.0, 0.4792], ["C", 0.6667, 0.1667, 0.4792], ["C", 0.8333, 0.5, 0.4792], ["C", 0.0, 0.8333, 0.4792], ["C", 0.0, 0.3333, 0.4792], ["Si", 0.1667, 0.6667, 0.4376], ["Si", 0.3333, 0.0, 0.4376], ["Si", 0.1667, 0.1667, 0.4376], ["Si", 0.3333, 0.5, 0.4376], ["Si", 0.5, 0.8333, 0.4376], ["Si", 0.5, 0.3333, 0.4376], ["Si", 0.6667, 0.6667, 0.4376], ["Si", 0.8333, 0.0, 0.4376], ["Si", 0.6667, 0.1667, 0.4376], ["Si", 0.8333, 0.5, 0.4376], ["Si", 0.0, 0.8333, 0.4376], ["Si", 0.0, 0.3333, 0.4376], ["C", 1.0, 0.5, 0.4239], ["C", 0.1667, 0.8333, 0.4239], ["C", 0.0, 0.0, 0.4239], ["C", 0.1667, 0.3333, 0.4239], ["C", 0.3333, 0.6667, 0.4239], ["C", 0.3333, 0.1667, 0.4239], ["C", 0.5, 0.5, 0.4239], ["C", 0.6667, 0.8333, 0.4239], ["C", 0.5, 1.0, 0.4239], ["C", 0.6667, 0.3333, 0.4239], ["C", 0.8333, 0.6667, 0.4239], ["C", 0.8333, 0.1667, 0.4239], ["Si", 1.0, 0.5, 0.3821], ["Si", 0.1667, 0.8333, 0.3821], ["Si", 0.0, 0.0, 0.3821], ["Si", 0.1667, 0.3333, 0.3821], ["Si", 0.3333, 0.6667, 0.3821], ["Si", 0.3333, 0.1667, 0.3821], ["Si", 0.5, 0.5, 0.3821], ["Si", 0.6667, 0.8333, 0.3821], ["Si", 0.5, 1.0, 0.3821], ["Si", 0.6667, 0.3333, 0.3821], ["Si", 0.8333, 0.6667, 0.3821], ["Si", 0.8333, 0.1667, 0.3821], ["C", 0.1667, 0.6667, 0.3682], ["C", 0.3333, 0.0, 0.3682], ["C", 0.1667, 0.1667, 0.3682], ["C", 0.3333, 0.5, 0.3682], ["C", 0.5, 0.8333, 0.3682], ["C", 0.5, 0.3333, 0.3682], ["C", 0.6667, 0.6667, 0.3682], ["C", 0.8333, 0.0, 0.3682], ["C", 0.6667, 0.1667, 0.3682], ["C", 0.8333, 0.5, 0.3682], ["C", 0.0, 0.8333, 0.3682], ["C", 0.0, 0.3333, 0.3682], ["H", 0.1667, 0.6667, 0.3446], ["H", 0.3333, 0.0, 0.3446], ["H", 0.1667, 0.1667, 0.3446], ["H", 0.3333, 0.5, 0.3446], ["H", 0.5, 0.8333, 0.3446], ["H", 0.5, 0.3333, 0.3446], ["H", 0.6667, 0.6667, 0.3446], ["H", 0.8333, 0.0, 0.3446], ["H", 0.6667, 0.1667, 0.3446], ["H", 0.8333, 0.5, 0.3446], ["H", 0.0, 0.8333, 0.3446], ["H", 0.0, 0.3333, 0.3446], ["Si", 0.0039, 0.5093, 0.999], ["Si", 0.1721, 0.8359, 0.0001], ["Si", 0.9971, 0.0023, 0.9996], ["Si", 0.1652, 0.3319, 0.9995], ["Si", 0.3313, 0.6645, 0.999], ["Si", 0.3329, 0.1661, 0.9997], ["Si", 0.4969, 0.4991, 0.9986], ["Si", 0.6606, 0.8296, 0.9985], ["Si", 0.5011, 0.0051, 0.0005], ["Si", 0.6733, 0.3428, 0.0004], ["Si", 0.8327, 0.6743, 0.0037], ["Si", 0.8356, 0.1691, 0.0004], ["C", 0.1685, 0.6687, 0.014], ["C", 0.335, 0.0026, 0.0148], ["C", 0.1666, 0.1666, 0.0134], ["C", 0.3302, 0.4986, 0.0138], ["C", 0.4984, 0.8352, 0.0126], ["C", 0.5012, 0.3333, 0.0126], ["C", 0.6645, 0.6681, 0.0148], ["C", 0.8294, 0.9996, 0.0137], ["C", 0.6698, 0.1717, 0.0128], ["C", 0.8373, 0.5076, 0.0146], ["C", 0.0039, 0.8386, 0.0135], ["C", 0.0003, 0.3385, 0.013], ["Si", 0.1671, 0.6664, 0.0555], ["Si", 0.3335, 0.0002, 0.0558], ["Si", 0.1667, 0.1665, 0.0552], ["Si", 0.3323, 0.4994, 0.0551], ["Si", 0.4998, 0.8333, 0.055], ["Si", 0.5, 0.3332, 0.0549], ["Si", 0.6657, 0.6669, 0.0557], ["Si", 0.832, 0.9993, 0.0553], ["Si", 0.6671, 0.1674, 0.0553], ["Si", 0.8342, 0.5013, 0.056], ["Si", 0.0013, 0.835, 0.0556], ["Si", 0.0006, 0.3351, 0.0551], ["C", 0.1667, 0.5, 0.0693], ["C", 0.3333, 0.8333, 0.0693], ["C", 0.1667, 1.0, 0.0693], ["C", 0.3333, 0.3333, 0.0693], ["C", 0.5, 0.6667, 0.0693], ["C", 0.5, 0.1667, 0.0693], ["C", 0.6667, 0.5, 0.0693], ["C", 0.8333, 0.8333, 0.0693], ["C", 0.6667, 1.0, 0.0693], ["C", 0.8333, 0.3333, 0.0693], ["C", 0.0, 0.6667, 0.0693], ["C", 0.0, 0.1667, 0.0693], ["Si", 0.1667, 0.5, 0.111], ["Si", 0.3333, 0.8333, 0.111], ["Si", 0.1667, 1.0, 0.111], ["Si", 0.3333, 0.3333, 0.111], ["Si", 0.5, 0.6667, 0.111], ["Si", 0.5, 0.1667, 0.111], ["Si", 0.6667, 0.5, 0.111], ["Si", 0.8333, 0.8333, 0.111], ["Si", 0.6667, 1.0, 0.111], ["Si", 0.8333, 0.3333, 0.111], ["Si", 0.0, 0.6667, 0.111], ["Si", 0.0, 0.1667, 0.111], ["C", 0.1667, 0.6667, 0.1249], ["C", 0.3333, 0.0, 0.1249], ["C", 0.1667, 0.1667, 0.1249], ["C", 0.3333, 0.5, 0.1249], ["C", 0.5, 0.8333, 0.1249], ["C", 0.5, 0.3333, 0.1249], ["C", 0.6667, 0.6667, 0.1249], ["C", 0.8333, 0.0, 0.1249], ["C", 0.6667, 0.1667, 0.1249], ["C", 0.8333, 0.5, 0.1249], ["C", 0.0, 0.8333, 0.1249], ["C", 0.0, 0.3333, 0.1249], ["Si", 0.1667, 0.6667, 0.1665], ["Si", 0.3333, 0.0, 0.1665], ["Si", 0.1667, 0.1667, 0.1665], ["Si", 0.3333, 0.5, 0.1665], ["Si", 0.5, 0.8333, 0.1665], ["Si", 0.5, 0.3333, 0.1665], ["Si", 0.6667, 0.6667, 0.1665], ["Si", 0.8333, 0.0, 0.1665], ["Si", 0.6667, 0.1667, 0.1665], ["Si", 0.8333, 0.5, 0.1665], ["Si", 0.0, 0.8333, 0.1665], ["Si", 0.0, 0.3333, 0.1665], ["C", 1.0, 0.5, 0.1803], ["C", 0.1667, 0.8333, 0.1803], ["C", 0.0, 0.0, 0.1803], ["C", 0.1667, 0.3333, 0.1803], ["C", 0.3333, 0.6667, 0.1803], ["C", 0.3333, 0.1667, 0.1803], ["C", 0.5, 0.5, 0.1803], ["C", 0.6667, 0.8333, 0.1803], ["C", 0.5, 1.0, 0.1803], ["C", 0.6667, 0.3333, 0.1803], ["C", 0.8333, 0.6667, 0.1803], ["C", 0.8333, 0.1667, 0.1803], ["Si", 1.0, 0.5, 0.222], ["Si", 0.1667, 0.8333, 0.222], ["Si", 0.0, 0.0, 0.222], ["Si", 0.1667, 0.3333, 0.222], ["Si", 0.3333, 0.6667, 0.222], ["Si", 0.3333, 0.1667, 0.222], ["Si", 0.5, 0.5, 0.222], ["Si", 0.6667, 0.8333, 0.222], ["Si", 0.5, 1.0, 0.222], ["Si", 0.6667, 0.3333, 0.222], ["Si", 0.8333, 0.6667, 0.222], ["Si", 0.8333, 0.1667, 0.222], ["C", 0.1667, 0.6667, 0.2359], ["C", 0.3333, 0.0, 0.2359], ["C", 0.1667, 0.1667, 0.2359], ["C", 0.3333, 0.5, 0.2359], ["C", 0.5, 0.8333, 0.2359], ["C", 0.5, 0.3333, 0.2359], ["C", 0.6667, 0.6667, 0.2359], ["C", 0.8333, 0.0, 0.2359], ["C", 0.6667, 0.1667, 0.2359], ["C", 0.8333, 0.5, 0.2359], ["C", 0.0, 0.8333, 0.2359], ["C", 0.0, 0.3333, 0.2359], ["H", 0.1667, 0.6667, 0.2595], ["H", 0.3333, 0.0, 0.2595], ["H", 0.1667, 0.1667, 0.2595], ["H", 0.3333, 0.5, 0.2595], ["H", 0.5, 0.8333, 0.2595], ["H", 0.5, 0.3333, 0.2595], ["H", 0.6667, 0.6667, 0.2595], ["H", 0.8333, 0.0, 0.2595], ["H", 0.6667, 0.1667, 0.2595], ["H", 0.8333, 0.5, 0.2595], ["H", 0.0, 0.8333, 0.2595], ["H", 0.0, 0.3333, 0.2595], ["O", 0.8475, 0.1428, 0.6378], ["O", 0.4823, 0.5953, 0.7376], ["O", 0.7397, 0.5149, 0.8263], ["Si", 0.0697, 0.4445, 0.6611], ["N", 0.1963, 0.708, 0.9077], ["N", 0.0081, 0.551, 0.96], ["Si", 0.478, 0.2676, 0.6547], ["Si", 0.3388, 0.0033, 0.9499], ["N", 0.7005, 0.6432, 0.6959], ["Si", 0.5076, 0.0316, 0.6766], ["Si", 0.7369, 0.0046, 0.7087], ["N", 0.966, 0.997, 0.9613], ["Si", 0.8185, 0.8377, 0.9485], ["Si", 0.8256, 0.1909, 0.7636], ["N", 0.3252, 0.6576, 0.9604], ["O", 0.6838, 0.1524, 0.783], ["O", 0.6019, 0.214, 0.8337], ["Si", 0.468, 0.6278, 0.9464], ["Si", 0.7932, 0.3031, 0.6996], ["Si", 0.7244, 0.7647, 0.7947], ["N", 0.3105, 0.1664, 0.6393], ["O", 0.4402, 0.597, 0.9115], ["O", 0.3738, 0.7629, 0.757], ["La", 0.0187, 0.6175, 0.865], ["O", 0.6596, 0.7051, 0.8271], ["Si", 0.4049, 0.4968, 0.8811], ["O", 0.3621, 0.999, 0.9148], ["N", 0.9621, 0.1871, 0.7872], ["O", 0.7084, 0.8606, 0.64], ["O", 0.0458, 0.0233, 0.8805], ["O", 0.3319, 0.0726, 0.7436], ["Si", 0.0882, 0.1978, 0.8833], ["O", 0.9475, 0.3312, 0.6838], ["Si", 0.3218, 0.1342, 0.7105], ["O", 0.8005, 0.5494, 0.918], ["O", 0.0024, 0.0065, 0.639], ["O", 0.7502, 0.9011, 0.8695], ["O", 0.1785, 0.5728, 0.6834], ["O", 0.5703, 0.2825, 0.9132], ["O", 0.8634, 0.4958, 0.7803], ["O", 0.1103, 0.5583, 0.7623], ["O", 0.5124, 0.0017, 0.6412], ["O", 0.5108, 0.8959, 0.893], ["O", 0.8488, 0.171, 0.9635], ["O", 0.9932, 0.4978, 0.6382], ["Si", 0.263, 0.0065, 0.7759], ["Si", 0.5651, 0.6681, 0.7065], ["Si", 0.627, 0.943, 0.8654], ["N", 0.455, 0.1579, 0.6854], ["O", 0.7189, 0.1209, 0.8699], ["N", 0.9797, 0.1951, 0.9114], ["Si", 0.011, 0.2842, 0.8207], ["O", 0.798, 0.0629, 0.7415], ["La", 0.0951, 0.2252, 0.7119], ["O", 0.3233, 0.1356, 0.9636], ["N", 0.3956, 0.0244, 0.8008], ["O", 0.5771, 0.3278, 0.7848], ["O", 0.1644, 0.83, 0.7708], ["O", 0.8378, 0.6854, 0.9654], ["O", 0.3953, 0.5746, 0.7922], ["N", 0.5378, 0.4514, 0.6481], ["Si", 0.8521, 0.0055, 0.653], ["Si", 0.3385, 0.8611, 0.894], ["O", 0.1444, 0.3612, 0.6434], ["O", 0.1474, 0.4391, 0.8154], ["Si", 0.8863, 0.8773, 0.8807], ["O", 0.134, 0.2965, 0.9641], ["N", 0.861, 0.329, 0.7372], ["O", 0.0182, 0.0277, 0.7451], ["O", 0.6256, 0.8118, 0.7765], ["La", 0.9435, 0.8151, 0.7146], ["O", 0.3233, 0.285, 0.7152], ["Si", 0.3769, 0.8906, 0.8267], ["O", 0.8244, 0.6394, 0.6431], ["Si", 0.4679, 0.6846, 0.7648], ["N", 0.6736, 0.1141, 0.6948], ["N", 0.1592, 0.8565, 0.6427], ["O", 0.7455, 0.4158, 0.6852], ["Si", 0.7495, 0.2687, 0.8519], ["N", 0.2038, 0.8403, 0.9623], ["O", 0.8839, 0.3214, 0.8293], ["Si", 0.1766, 0.0063, 0.6561], ["N", 0.6509, 0.8044, 0.9596], ["O", 0.7169, 0.6277, 0.7765], ["O", 0.4972, 0.0271, 0.9637], ["O", 0.621, 0.8386, 0.7138], ["N", 0.8766, 0.0159, 0.6889], ["Si", 0.9939, 0.1675, 0.9467], ["N", 0.5805, 0.5035, 0.8753], ["Si", 0.7083, 0.6167, 0.8493], ["Si", 0.8443, 0.538, 0.9508], ["O", 0.8369, 0.8234, 0.9146], ["O", 0.4395, 0.6303, 0.6825], ["O", 0.7197, 0.3792, 0.9646], ["O", 0.539, 0.9157, 0.8347], ["O", 0.336, 0.6955, 0.6388], ["O", 0.2625, 0.3248, 0.8862], ["Si", 0.2252, 0.7162, 0.7752], ["N", 0.7923, 0.3977, 0.8767], ["O", 0.9535, 0.6175, 0.7261], ["O", 0.0345, 0.211, 0.8495], ["O", 0.3984, 0.8627, 0.6877], ["N", 0.4892, 0.5021, 0.9626], ["Si", 0.6681, 0.4286, 0.8952], ["N", 0.878, 0.7335, 0.8629], ["O", 0.888, 0.9, 0.7958], ["N", 0.1589, 0.0258, 0.6924], ["O", 0.6184, 0.2721, 0.6374], ["N", 0.3695, 0.5834, 0.8549], ["N", 0.2666, 0.7198, 0.8126], ["La", 0.693, 0.1706, 0.9221], ["Si", 0.9477, 0.5064, 0.7497], ["Si", 0.7172, 0.4887, 0.7912], ["O", 0.3023, 0.8846, 0.8595], ["Si", 0.0081, 0.0497, 0.78], ["O", 0.1675, 0.0733, 0.7907], ["Si", 0.1854, 0.6821, 0.9451], ["Si", 0.342, 0.701, 0.6741], ["Si", 0.3072, 0.5769, 0.8219], ["Si", 0.7031, 0.5394, 0.6686], ["Si", 0.5636, 0.1801, 0.7992]]}, "definitions": "The barrier for holes is the channel's valence edge less the insulator's, and that for electrons is the insulator's conduction edge less the channel's. By our own rule, the glass's valence edge passes over one filled level for every 20 anions, which in oxides usually puts it 0.2 to 0.7 eV under the highest, and with nitrogen can put it further. Its conduction edge passes over up to as many empty levels that are spread over fewer than ten atoms.", "run_times": ["r²SCAN and HSE06 on the channel's crystal (8 atoms): 8 s on 16 vCPUs (Intel Xeon).", "melt, quench and vibrations of the glass with PET-MAD, 6 runs (116 atoms): 2,713 to 3,152 s each on 4 vCPUs (AMD EPYC).", "r²SCAN relaxation of the glass in the DFT code, 6 runs (116 atoms): 167 to 418 s each on 16 vCPUs (AMD EPYC, Intel Xeon).", "levels of the glass in the DFT code, once with HSE06 and twice with dielectric-dependent PBE0, 6 runs (116 atoms): 195 to 285 s each on 16 vCPUs (AMD EPYC).", "melt and quench of the insulator on the channel with PET-MAD, 10 runs (289 atoms): 888 to 1,805 s each on 16 vCPUs (AMD EPYC, Intel Xeon).", "r²SCAN relaxation of the stack in the DFT code, 10 runs (385 atoms): 167 to 795 s each on 16 vCPUs (AMD EPYC, Intel Xeon)."]}